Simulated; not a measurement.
{"material": "amorphous Y₅₆Si₄₄ oxynitride with 5% N", "family": "amorphous high-κ oxides", "design": {"base": "Y", "second": "Si", "second_percent": 44, "third": null, "third_percent": 0, "fourth": null, "fourth_percent": 0, "nitrogen": 5}, "nominal_atomic_percent": {"N": 3.13, "O": 59.53, "Si": 16.43, "Y": 20.91}, "method": "One cell of this glass, which learned potentials quenched from the melt and DFT then relaxed. One cell's values scatter about the glass's. Springs kept the hot anions from pairing. So fast a quench leaves more disorder than a real glass has, and the composition may really crystallise or unmix. VASP then calculated the cells in r²SCAN+rVV10 at one k-point, without spin. A cell counts as relaxed if no force is over 0.15 eV/Å. A learned potential proposes how the ions follow a strain or a field, and directions in which it slides are pinned. That can leave one cell's modulus a fifth too high. The moduli are Voigt's averages, an upper bound. Neighbours are counted within 1.32 times the cation's usual distance to its three nearest anions, and their means are over the cations. The mean bond length averages each kind of bond's median. The formation energy is from the elements' crystals and molecules, whose runs had their own cutoff and k-meshes, with no correction. The electrons' responses are plain r²SCAN's. The spectrum is of independent electrons on a finer mesh, with the empty bands raised by HSE06's shift. Tauc's line is fitted where α is 30,000 to 200,000 per cm, and no gap is given where it ends well below the cells' lowest transitions. The index is at 633 nm, from ε∞ in a finite field, with that spectrum's dispersion.", "check_against_measurements": {"summary": "Against measurements on dense films and bulk glasses of oxides and oxynitrides, this method's mean error, and its root-mean-square error in a change, were: density 1% low and 5% (45 cases); Young's modulus 18% low and 21% (29 cases); index 1% high and 3% (34 cases); dielectric constant κ 3% low and 37% (76 cases); Tauc gap 13% low and 23% (31 cases, and 1 with no value). Over amorphous materials of all sorts, they were 1% high and 2% for 50 bond lengths, and 1% high and 13% for 53 coordination numbers. No formation energy or thermal conductivity was compared.", "properties": {"density": {"bar": "met", "least_change_taken_as_resolved": "12%"}, "Young's modulus": {"bar": "missed, with an error in a change of 21% (23% among films), against a bar of 11% and 64% for predicting no change", "least_change_taken_as_resolved": "26%"}, "refractive index": {"bar": "missed, with an error in a change of 4.1% among films, against a bar of 3.5% and 19% for predicting no change", "least_change_taken_as_resolved": "7%"}, "dielectric constant κ": {"bar": "missed, with an error in a change of 37% (45% among films), against a bar of 15% and 90% for predicting no change", "least_change_taken_as_resolved": "57%"}, "Tauc gap": {"bar": "missed, with an error in a change of 23%, against a bar of 9% and 39% for predicting no change", "least_change_taken_as_resolved": "26%"}, "mean bond length": {"bar": "missed, with an error in a change of 2.7% among films, against a bar of 2% and 22% for predicting no change", "least_change_taken_as_resolved": "4%"}, "mean coordination number": {"bar": "missed, with an error in a change of 13% (15% among films), against a bar of 10% and 69% for predicting no change", "least_change_taken_as_resolved": "17%"}}}, "atoms_in_the_cell": {"N": 3, "O": 61, "Si": 17, "Y": 21}, "density_g_per_cm3": 4.068, "youngs_modulus_gpa": 100.143, "mean_coordination": 5.421, "mean_bond_length_angstrom": 2.104, "formation_energy_ev_per_atom": -3.362, "static_dielectric_constant": 11.899, "refractive_index": 1.804, "tauc_gap_ev": 5.78, "bulk_modulus_gpa": 69.225, "shear_modulus_gpa": 39.774, "electronic_dielectric_constant": 3.184, "hse06_gap_between_levels_at_gamma_ev": 5.051, "failures": [], "structure_from_the_learned_potential": {"cubic_cell_side_angstrom": 11.173, "positions_angstrom": {"N": [[3.372, 6.357, 0.25], [10.47, 7.705, 9.05], [5.092, 2.064, 7.356]], "O": [[10.79, 8.643, 2.748], [10.89, 0.772, 0.944], [11.102, 5.994, 2.8], [8.559, 5.92, 7.943], [1.955, 7.633, 3.216], [9.566, 3.319, 8.709], [3.894, 4.821, 9.288], [8.695, 9.502, 8.276], [10.483, 4.212, 4.756], [7.468, 0.153, 4.128], [3.231, 8.847, 1.123], [2.773, 10.998, 2.708], [9.144, 5.52, 0.215], [10.264, 9.871, 10.46], [3.834, 2.429, 2.22], [8.201, 2.937, 11.007], [6.766, 4.684, 9.602], [5.0, 9.234, 6.483], [6.007, 6.573, 8.069], [4.384, 11.152, 0.687], [5.779, 10.905, 8.795], [2.519, 8.316, 9.789], [9.401, 0.939, 9.845], [5.147, 9.576, 2.652], [0.039, 5.277, 7.391], [0.954, 7.514, 0.723], [7.187, 0.3, 6.725], [10.803, 6.888, 5.188], [7.395, 7.986, 6.175], [6.19, 7.045, 1.332], [8.104, 4.208, 2.116], [2.736, 1.33, 5.05], [5.335, 7.403, 4.214], [7.772, 5.596, 4.298], [2.81, 9.886, 5.091], [10.434, 3.372, 1.056], [6.728, 4.286, 6.968], [0.401, 1.126, 7.439], [6.666, 2.471, 5.139], [5.27, 4.136, 0.557], [2.648, 7.773, 6.613], [4.621, 4.166, 5.485], [9.062, 1.759, 5.742], [8.033, 8.297, 10.494], [1.406, 5.292, 9.665], [7.869, 8.744, 2.771], [3.761, 4.904, 2.718], [0.134, 9.318, 6.964], [7.195, 1.933, 8.887], [2.741, 3.77, 0.341], [1.692, 5.22, 4.824], [5.397, 8.616, 10.165], [8.493, 10.829, 0.958], [1.172, 2.287, 2.491], [1.975, 3.396, 6.853], [1.832, 10.906, 10.444], [2.899, 10.26, 7.729], [0.62, 10.935, 4.219], [9.653, 1.755, 3.037], [9.486, 9.671, 5.178], [3.534, 1.62, 9.684]], "Si": [[7.607, 1.126, 5.368], [7.1, 5.348, 8.207], [6.25, 0.968, 7.919], [2.763, 5.07, 10.47], [4.012, 3.853, 1.511], [2.203, 0.043, 4.26], [0.166, 5.566, 4.416], [2.458, 7.753, 0.108], [3.382, 9.216, 6.533], [9.324, 8.731, 9.646], [9.723, 0.063, 0.011], [0.609, 7.451, 2.32], [3.898, 10.179, 1.869], [8.642, 2.348, 9.573], [10.832, 2.098, 2.01], [5.645, 3.213, 6.269], [8.962, 4.027, 0.778]], "Y": [[2.623, 1.454, 7.534], [3.878, 10.299, 9.862], [10.372, 5.569, 9.438], [6.192, 6.201, 5.624], [5.173, 3.052, 9.801], [2.809, 3.393, 4.173], [0.737, 8.784, 4.914], [8.553, 3.545, 4.08], [6.771, 9.275, 0.863], [6.502, 8.818, 8.152], [9.495, 10.45, 3.161], [9.921, 10.974, 6.853], [0.903, 9.469, 9.006], [5.504, 6.384, 10.525], [2.38, 1.372, 0.61], [10.898, 3.186, 6.843], [4.092, 7.065, 2.563], [2.107, 5.533, 7.282], [6.535, 9.242, 4.525], [8.079, 6.531, 2.329], [9.553, 7.649, 6.83]]}}, "structure_relaxed_by_dft": {"cubic_cell_side_angstrom": 11.113, "positions_angstrom": {"N": [[3.354, 6.293, 0.254], [10.448, 7.648, 9.042], [5.053, 2.045, 7.333]], "O": [[10.655, 8.6, 2.672], [10.866, 0.8, 0.957], [11.019, 5.971, 2.724], [8.522, 5.885, 7.934], [1.91, 7.639, 3.167], [9.542, 3.318, 8.655], [3.929, 4.738, 9.256], [8.611, 9.407, 8.342], [10.409, 4.195, 4.687], [7.398, 0.171, 4.043], [3.242, 8.801, 1.076], [2.748, 10.955, 2.651], [9.07, 5.482, 0.164], [10.248, 9.806, 10.454], [3.854, 2.378, 2.245], [8.165, 2.863, 10.951], [6.746, 4.594, 9.554], [4.957, 9.213, 6.452], [5.973, 6.494, 8.021], [4.445, 11.072, 0.677], [5.753, 10.843, 8.773], [2.552, 8.239, 9.686], [9.432, 0.929, 9.756], [5.093, 9.503, 2.686], [0.028, 5.3, 7.301], [0.944, 7.496, 0.66], [7.102, 0.244, 6.643], [10.684, 6.879, 5.1], [7.37, 7.946, 6.159], [6.144, 7.025, 1.377], [8.038, 4.217, 2.088], [2.732, 1.316, 5.021], [5.225, 7.394, 4.282], [7.747, 5.628, 4.243], [2.758, 9.831, 5.034], [10.39, 3.385, 1.042], [6.758, 4.223, 6.9], [0.364, 1.134, 7.391], [6.559, 2.444, 5.08], [5.294, 4.103, 0.596], [2.598, 7.743, 6.573], [4.572, 4.19, 5.516], [8.965, 1.763, 5.73], [8.087, 8.176, 10.649], [1.427, 5.185, 9.583], [7.811, 8.742, 2.767], [3.756, 4.871, 2.736], [0.099, 9.273, 6.932], [7.212, 1.882, 8.79], [2.771, 3.71, 0.361], [1.666, 5.246, 4.774], [5.423, 8.544, 10.114], [8.443, 10.831, 0.933], [1.178, 2.333, 2.537], [1.949, 3.381, 6.729], [1.832, 10.8, 10.435], [2.86, 10.228, 7.674], [0.592, 10.905, 4.129], [9.586, 1.789, 3.027], [9.416, 9.673, 5.161], [3.481, 1.595, 9.648]], "Si": [[7.529, 1.116, 5.305], [7.076, 5.274, 8.166], [6.213, 0.942, 7.861], [2.779, 4.998, 10.411], [4.034, 3.807, 1.547], [2.177, 0.057, 4.203], [0.137, 5.559, 4.348], [2.468, 7.696, 0.077], [3.34, 9.182, 6.474], [9.294, 8.632, 9.695], [9.709, 0.077, 0.012], [0.578, 7.441, 2.255], [3.89, 10.123, 1.853], [8.629, 2.321, 9.502], [10.786, 2.132, 2.024], [5.6, 3.197, 6.248], [8.896, 3.999, 0.759]], "Y": [[2.576, 1.456, 7.504], [3.865, 10.223, 9.81], [10.355, 5.511, 9.396], [6.171, 6.163, 5.594], [5.167, 2.974, 9.812], [2.755, 3.387, 4.181], [0.663, 8.778, 4.866], [8.448, 3.562, 4.049], [6.718, 9.269, 0.876], [6.448, 8.75, 8.086], [9.42, 10.446, 3.135], [9.805, 10.918, 6.889], [0.907, 9.395, 8.959], [5.527, 6.313, 10.511], [2.366, 1.355, 0.62], [10.822, 3.188, 6.756], [4.072, 7.04, 2.586], [2.11, 5.528, 7.193], [6.506, 9.2, 4.524], [8.12, 6.569, 2.263], [9.522, 7.57, 6.829]]}}, "run_times": ["melt and quench on the learned potential PET-MAD-S 1.6 (with VASP's single points, to correct its pressure), 6 runs (99 to 102 atoms): 3,904 to 12,488 s each on 4 vCPUs (AMD EPYC, Intel Xeon).", "r²SCAN+rVV10 relaxation in VASP, 6 runs (99 to 102 atoms): 410 to 747 s each on 16 vCPUs (AMD EPYC).", "r²SCAN response to a field in VASP, 4 runs (99 to 102 atoms): 1,742 to 2,207 s each on 16 vCPUs (AMD EPYC).", "r²SCAN+rVV10 force constants in VASP, 4 runs (99 to 102 atoms): 668 to 1,056 s each on 16 vCPUs (AMD EPYC).", "r²SCAN+rVV10 elastic constants in VASP, 6 runs (99 to 102 atoms): 824 to 1,158 s each on 16 vCPUs (AMD EPYC, Intel Xeon).", "HSE06 levels in VASP, 4 runs (99 to 102 atoms): 247 to 306 s each on 16 vCPUs (AMD EPYC).", "r²SCAN optical spectrum in VASP, 4 runs (99 to 102 atoms): 865 to 1,136 s each on 16 vCPUs (AMD EPYC)."]}